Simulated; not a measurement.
{"formula": "MnFeRhGa", "space_group": "P-4m2", "property": "Bader charges", "method": {"name": "r²SCAN, with Bader's analysis of the density", "program": "our DFT code", "known_error": "In our tests on over 100 crystals, our DFT code's and VASP's mean charges of an element differed by 0.01 e in the median, and by about 0.3 e at most, in perchlorates, where our DFT code's match a calculation with all the electrons."}, "notes": ["A Bader charge is not an oxidation state: in a salt it's usually smaller, and in an alloy it also counts how the atoms share the space.", "Our own script averages the atoms' charges, and gives any maximum of the density on a bond between two like atoms of a non-metal or metalloid to those atoms.", "Electrons between the atoms, as in an electride, count as an atom's unless the density has a maximum there.", "The remaining notes are on the crystal's structure and ground state.", "r²SCAN puts the magnetic metals Cr, Fe and Co too low in energy beside many of their compounds, so one that has been made can seem unstable, most of all where that element is among its competing phases.", "r²SCAN can give a metal moments that are too large, or that the real one lacks, and can choose the wrong order."], "values": {"mean_charges_e": {"Mn": 0.65, "Fe": 0.13, "Rh": -0.98, "Ga": 0.2}, "mean_basin_volumes_Å3": {"Mn": 10.8, "Fe": 12.1, "Rh": 17.5, "Ga": 12.6}}, "structure": {"cell": {"a": 3.979, "c": 6.704}, "sites": [["Mn", "1a", 0, 0, 0], ["Mn", "1c", 0.5, 0.5, 0.5], ["Fe", "2g", 0, 0.5, 0.2445], ["Rh", "2g", 0, 0.5, 0.7461], ["Ga", "1b", 0.5, 0.5, 0], ["Ga", "1d", 0, 0, 0.5]], "relaxed_in": "r²SCAN", "starting_structure": "a calculated one from the Alexandria database"}, "ground_state": {"method": "r²SCAN", "program": "our DFT code", "energy_above_hull_meV_per_atom": 104, "magnetic_order": "ferrimagnetic"}, "notes_on_the_results": {"notes": ["The remaining notes are on the crystal's structure and ground state.", "The crystal's structure is within 0.1 Å of space group I-4m2.", "The crystal's relaxation began in space group F-43m with 4 atoms in the primitive cell, and didn't keep that symmetry."]}, "run_times": {"this_property": ["Our DFT code, r²SCAN single point with Bader charges (16 atoms, 490 k-points, spin-polarised): 2.5 min on 16 vCPUs (Intel Xeon)."]}}